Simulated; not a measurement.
{"formula": "SrCaTe2", "space_group": "R-3m", "property": "Seebeck coefficient against doping and temperature", "of": {"carriers": "electrons"}, "method": {"name": "Boltzmann equation at a constant relaxation time, on HSE06's bands with spin–orbit coupling, as our own script fitted them to its levels and r²SCAN's", "program": "The DFT code and BoltzTraP2 26.3.1", "known_error": "In our only tests with gaps over 1 eV in r²SCAN, on three oxides and TiCoSb, whose gaps reach 2.2 eV, it fell short of all 14 measured coefficients, typically by a third."}, "notes": ["BoltzTraP2 interpolated the bands from 206 k-points that symmetry leaves distinct, and misses further points near the edges by about 1 meV.", "Each mass is that of one parabolic band with as many electrons and the same conductivity or Seebeck coefficient.", "The values without an axis are for grains of all orientations side by side.", "While one sign of carrier conducts, the coefficient depends on how the relaxation time changes with energy, and not on its length. The second set of values has scattering in proportion to the density of states, which in doped crystals missed measurements by more, nearly always falling short, and sometimes had the wrong sign.", "The highest power factor is sought among the dopings of 10¹⁷ to 10²¹ per cm³ that give the coefficient the carriers' own sign, and leave the Fermi level within 0.5 eV of the gap.", "Doping only moves the Fermi level in the static crystal's bands, which is crude at 10²¹ per cm³. Phonon drag and polarons are left out, and whether the crystal can be so doped or so heated isn't calculated.", "The remaining notes are on the crystal's structure and ground state.", "The gap in r²SCAN+rVV10 is typically 20 to 30% too narrow, by our tests.", "With spin–orbit coupling a gap in r²SCAN+rVV10 is usually too narrow, so it needn't be nearer the real one than the gap without."], "values": {"net_doping_per_cm3": [1e+18, 1e+19, 1e+20, 1e+21], "seebeck_coefficient_microvolt_per_K": {"300 K": [-478, -283, -112, -27], "600 K": [-568, -371, -184, -55], "900 K": [-622, -424, -232, -81]}, "seebeck_coefficient_with_scattering_by_density_of_states_microvolt_per_K": {"300 K": [-429, -237, -80, -15], "600 K": [-520, -323, -142, -31], "900 K": [-572, -375, -186, -49]}, "seebeck_coefficient_by_axis_microvolt_per_K": {"a": {"300 K": [-478, -282, -112, -28], "600 K": [-568, -371, -184, -55], "900 K": [-622, -424, -232, -81]}, "c": {"300 K": [-478, -283, -112, -27], "600 K": [-568, -371, -184, -54], "900 K": [-621, -424, -232, -81]}}, "conductivity_over_relaxation_time_1e18_per_ohm_m_s": {"300 K": [0.081, 0.81, 7.9, 70], "600 K": [0.078, 0.78, 7.7, 70], "900 K": [0.076, 0.76, 7.5, 69]}, "conductivity_over_relaxation_time_by_axis_1e18_per_ohm_m_s": {"a": {"300 K": [0.081, 0.8, 7.8, 70], "600 K": [0.078, 0.78, 7.7, 70], "900 K": [0.076, 0.76, 7.5, 69]}, "c": {"300 K": [0.082, 0.81, 8.0, 70], "600 K": [0.079, 0.79, 7.8, 70], "900 K": [0.077, 0.77, 7.6, 69]}}, "fermi_level_above_the_conduction_band_bottom_eV": {"300 K": [-0.08, -0.02, 0.08, 0.38], "600 K": [-0.21, -0.09, 0.05, 0.38], "900 K": [-0.37, -0.19, 0.01, 0.37]}, "conductivity_mass_in_electron_masses": {"300 K": [0.35, 0.35, 0.36, 0.4], "600 K": [0.36, 0.36, 0.37, 0.4], "900 K": [0.37, 0.37, 0.37, 0.41]}, "seebeck_mass_in_electron_masses": {"300 K": [0.89, 0.89, 0.89, 0.91], "600 K": [0.89, 0.89, 0.9, 0.93], "900 K": [0.9, 0.9, 0.91, 0.94]}, "highest_power_factor_over_relaxation_time_1e10_W_per_m_K2_s": {"300 K": 10, "600 K": 28, "900 K": 50}, "doping_at_that_power_factor_per_cm3": {"300 K": 7e+19, "600 K": 2e+20, "900 K": 4e+20}, "seebeck_coefficient_at_that_power_factor_microvolt_per_K": {"300 K": -134, "600 K": -133, "900 K": -134}, "gap_of_these_bands_eV": 2.05}, "structure": {"cell": {"a": 4.599, "c": 22.555}, "sites": [["Sr", "3a", 0, 0, 0], ["Ca", "3b", 0, 0, 0.5], ["Te", "6c", 0, 0, 0.2458]], "relaxed_in": "r²SCAN+rVV10", "starting_structure": "a calculated one from the Alexandria database"}, "ground_state": {"method": "r²SCAN+rVV10", "program": "dft", "energy_above_hull_meV_per_atom": 6, "magnetic_order": "none"}, "notes_on_the_results": {"notes": ["The bands are r²SCAN's, corrected by a fit to HSE06's own levels at 56 k-points. Near the edges the fit misses a point that is left out of it by about 4 meV, on average.", "The bands have a gap of 2.05 eV, against a gap of 1.73 eV in r²SCAN with spin–orbit coupling.", "Within 0.3 eV of their bottom, the conduction bands have minima at the zone-boundary point k = (0, 0.5, 1) (3 valleys). Here k is in the reciprocal axes of the conventional cell. Valleys with a barrier of under 15 meV between them count as one."]}, "run_times": {"this_property": ["r²SCAN single point, 2 runs (4 atoms): 5 s (64 k-points) and 8 s (256 k-points) on 4 vCPUs (AMD EPYC).", "r²SCAN single point with band energies, 2 runs (4 atoms, 64 k-points): 4 s (bands at 10 k-points) and 7 s (bands at 48 k-points) on 4 vCPUs (AMD EPYC).", "r²SCAN+SOC single point with band energies, 2 runs (4 atoms, 64 k-points): 10 s (bands at 8 k-points) and 16 s (bands at 35 k-points) on 4 vCPUs (AMD EPYC).", "r²SCAN+SOC single point with band energies, 2 runs (4 atoms, 64 k-points): 13 s (bands at 109 k-points) and 13 s (bands at 102 k-points) on 16 vCPUs (AMD EPYC).", "Gaussian-process model of a hybrid's correction to the bands, 3 runs: 1 to 2 s each on 4 vCPUs, summing to 4 s.", "HSE06+SOC single point with band energies, 2 runs (4 atoms, 32 k-points, light settings): 53 s (bands at 20 k-points) and 77 s (bands at 28 k-points) on 16 vCPUs (AMD EPYC).", "BoltzTraP2, band interpolation and Boltzmann transport (4 atoms, 4 bands, 206 irreducible k-points): 4 s on 4 vCPUs (Intel Xeon).", "BoltzTraP2, band interpolation and search for valleys (4 atoms, 4 bands, 206 irreducible k-points): 3 s on 4 vCPUs (Intel Xeon).", "Together these used 46 vCPU-minutes."]}}